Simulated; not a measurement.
{"formula": "KAl2(PO4)2F·4H2O", "space_group": "Pba2", "property": "dielectric response", "method": {"name": "r²SCAN perturbation theory for the field, and r²SCAN+rVV10 finite displacements for the vibrations, at 0 K", "program": "dft"}, "notes": ["Harmonic stretches of bonds to H lie several per cent above the real ones.", "Any group that turns in the real crystal, and would add to the static permittivity, is held here in one orientation.", "The indices and the reflectance, at normal incidence, hold well below the gap and above the vibrations, and the polarisability is by Clausius and Mossotti's relation. A single permittivity is a mean over directions, and the single index and the reflectance follow from the mean electronic permittivity. The principal indices are listed lowest first, and the birefringence is their spread.", "Tensors have x along a and y in the plane of a and b, and a Born tensor is that of the atom at its site's listed position, with a row for each direction of the field. An element's sites are numbered in the structure's order.", "The listed frequencies are harmonic, at Γ and transverse, with each degenerate set given once. Stability away from Γ wasn't calculated.", "The static permittivity is for a cell that keeps its shape, so it leaves out any part from a piezoelectric strain.", "The remaining notes are on the crystal's structure and ground state.", "The gap in r²SCAN+rVV10 is typically 20 to 30% too narrow, by our tests."], "values": {"static_permittivity": 5.56, "electronic_permittivity": 2.37, "ionic_permittivity": 3.19, "refractive_index": 1.54, "principal_refractive_indices": [1.533, 1.541, 1.545], "birefringence": 0.011, "reflectance_below_the_gap": 0.045, "electronic_polarisability_Å3_per_formula_unit": 18.4, "static_permittivity_tensor": [[5.23, 0, 0], [0, 6.8, 0], [0, 0, 4.65]], "electronic_permittivity_tensor": [[2.38, 0, 0], [0, 2.39, 0], [0, 0, 2.35]], "born_charges_e": [{"site": "K", "mean": 1.21, "tensor": [[1.36, -0.08, 0], [-0.03, 1.3, 0], [0, 0, 0.98]]}, {"site": "Al", "mean": 3.05, "tensor": [[3.06, -0.06, 0.24], [-0.14, 3.11, -0.12], [-0.06, -0.07, 2.98]]}, {"site": "H1", "mean": 0.64, "tensor": [[0.98, -0.09, 0.35], [-0.07, 0.35, -0.07], [0.42, -0.1, 0.59]]}, {"site": "H2", "mean": 0.68, "tensor": [[1.03, -0.17, 0.41], [-0.22, 0.42, -0.08], [0.47, -0.07, 0.59]]}, {"site": "H3", "mean": 0.64, "tensor": [[0.41, 0.21, -0.06], [0.18, 1.03, -0.3], [-0.08, -0.37, 0.47]]}, {"site": "H4", "mean": 0.63, "tensor": [[0.38, -0.12, -0.07], [-0.18, 1.01, 0.31], [-0.11, 0.38, 0.51]]}, {"site": "P", "mean": 3.38, "tensor": [[3.23, 0.38, -0.02], [0.17, 3.33, 0.02], [-0.16, -0.06, 3.56]]}, {"site": "O1", "mean": -1.61, "tensor": [[-2.35, -0.15, -0.41], [-0.16, -1.16, -0.13], [-0.35, -0.11, -1.32]]}, {"site": "O2", "mean": -1.19, "tensor": [[-1.47, 0.08, -0.07], [0.07, -0.96, 0.15], [0.05, 0.17, -1.15]]}, {"site": "O3", "mean": -1.78, "tensor": [[-1.55, -0.15, 0.26], [-0.13, -1.56, 0.22], [0.34, 0.27, -2.22]]}, {"site": "O4", "mean": -1.63, "tensor": [[-1.29, 0.13, -0.04], [0.24, -2.28, 0.52], [-0.03, 0.46, -1.33]]}, {"site": "O5", "mean": -1.7, "tensor": [[-1.61, -0.61, -0.37], [-0.61, -1.89, -0.6], [-0.36, -0.57, -1.59]]}, {"site": "O6", "mean": -1.17, "tensor": [[-0.91, -0.1, 0.13], [-0.13, -1.49, -0.03], [0.13, -0.11, -1.11]]}, {"site": "F", "mean": -1.08, "tensor": [[-1.17, 0.24, 0], [0.26, -1.1, 0], [0, 0, -0.97]]}], "infrared_active_frequencies_cm-1": [80, 87, 99, 99, 109, 118, 124, 126, 134, 143, 171, 176, 180, 181, 183, 187, 195, 214, 223, 229, 234, 242, 244, 248, 249, 254, 280, 286, 291, 294, 298, 300, 309, 315, 334, 342, 346, 355, 362, 367, 381, 386, 393, 396, 409, 413, 439, 449, 451, 457, 459, 472, 477, 506, 513, 518, 538, 540, 562, 563, 580, 595, 601, 612, 640, 652, 660, 661, 663, 666, 679, 682, 685, 767, 818, 853, 870, 915, 944, 948, 950, 965, 1004, 1006, 1006, 1044, 1050, 1058, 1072, 1078, 1084, 1087, 1094, 1099, 1100, 1156, 1157, 1584, 1592, 1601, 1640, 1647, 1659, 3234, 3235, 3251, 3277, 3286, 3308, 3329, 3330, 3330, 3399, 3405, 3439], "permittivity_that_each_adds": [0.01, 0.0, 0.12, 0.15, 0.19, 0.04, 0.01, 0.0, 0.0, 0.0, 0.12, 0.05, 0.0, 0.02, 0.07, 0.18, 0.01, 0.0, 0.04, 0.01, 0.0, 0.19, 0.06, 0.0, 0.01, 0.08, 0.02, 0.0, 0.0, 0.0, 0.0, 0.0, 0.0, 0.01, 0.01, 0.0, 0.0, 0.02, 0.0, 0.01, 0.05, 0.07, 0.0, 0.0, 0.11, 0.05, 0.0, 0.0, 0.05, 0.04, 0.11, 0.01, 0.07, 0.12, 0.05, 0.09, 0.01, 0.01, 0.0, 0.0, 0.07, 0.0, 0.06, 0.06, 0.07, 0.0, 0.01, 0.07, 0.0, 0.0, 0.0, 0.04, 0.0, 0.0, 0.01, 0.03, 0.0, 0.01, 0.0, 0.03, 0.02, 0.01, 0.0, 0.0, 0.01, 0.06, 0.04, 0.0, 0.03, 0.06, 0.04, 0.0, 0.0, 0.0, 0.04, 0.0, 0.0, 0.0, 0.0, 0.0, 0.0, 0.0, 0.01, 0.0, 0.02, 0.0, 0.0, 0.0, 0.0, 0.0, 0.02, 0.0, 0.02, 0.0, 0.0], "other_optical_frequencies_cm-1": [88, 119, 148, 170, 172, 224, 234, 250, 267, 285, 314, 325, 364, 379, 398, 446, 459, 486, 517, 553, 567, 637, 684, 768, 875, 906, 936, 1014, 1056, 1083, 1111, 1180, 1603, 1641, 3260, 3287, 3337, 3452], "highest_polar_longitudinal_frequency_cm-1": 3444}, "measured": ["Measured: refractive index 1.528 (orthorhombic, at 589 nm, least principal value).", "Measured: refractive index 1.53 (orthorhombic, at 589 nm, middle principal value)."], "structure": {"cell": {"a": 9.249, "b": 9.712, "c": 5.474}, "sites": [["K", "2a", 0, 0, 0.0011], ["Al", "4c", 0.1431, 0.3906, 0.0464], ["H", "4c", 0.0178, 0.729, 0.3637], ["H", "4c", 0.1468, 0.227, 0.4006], ["H", "4c", 0.2156, 0.8845, 0.4404], ["H", "4c", 0.2252, 0.5392, 0.4109], ["P", "4c", 0.1452, 0.6764, 0.7939], ["O", "4c", 0.0204, 0.324, 0.8133], ["O", "4c", 0.0725, 0.248, 0.2761], ["O", "4c", 0.1846, 0.7091, 0.5266], ["O", "4c", 0.2105, 0.536, 0.8614], ["O", "4c", 0.2021, 0.7864, 0.9693], ["O", "4c", 0.2369, 0.9585, 0.3227], ["F", "2b", 0, 0.5, 0.1803]], "relaxed_in": "r²SCAN+rVV10", "starting_structure": "a measured one from the Crystallography Open Database"}, "ground_state": {"method": "r²SCAN+rVV10", "program": "dft", "energy_above_hull_meV_per_atom": 0, "magnetic_order": "none"}, "notes_on_the_results": {"notes": ["Light that passes straight through the layers has indices of 1.541 and 1.545, which differ by 0.003.", "For a field straight across the layers the static permittivity is 4.65. Of the 3.19 that the ions add to the mean permittivity, 0.19 comes from the vibration at 109 cm⁻¹ (kinetic energy 67% K and 21% O). The lowest vibration that adds 0.1 or more is at 99 cm⁻¹ (53% O and 24% K), and adds 0.12. The polar vibrations' mean frequency, weighted by what each adds and taken over inverse squares, is 207 cm⁻¹.", "The lowest optical vibration's kinetic energy is 71% O and 18% P, and the highest one's 92% H."], "on_the_method": {"known_error": "In our tests against measurements, in r²SCAN, electronic permittivities of main-group and closed-shell compounds were typically 4% too high (65 crystals), and static ones under 20 were 4% off (85, mostly measured at room temperature), but no tested crystal was molecular or hydrogen-bonded."}}, "run_times": {"this_property": ["r²SCAN+rVV10 finite-difference Γ-point phonons with their ground state (52 atoms, 24 k-points): 8.0 min on 16 vCPUs (AMD EPYC).", "r²SCAN DFPT permittivity and Born charges with their ground state (52 atoms, 24 k-points, further k-points of its own for the field's response): 19 s on 16 vCPUs (AMD EPYC).", "Together these used 2.2 vCPU-hours."]}}